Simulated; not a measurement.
{"formula": "Na2HgPb", "space_group": "Cmcm", "property": "band gap", "method": {"name": "HSE06, without phonons or spin–orbit coupling, but for the values that name the coupling", "program": "dft", "known_error": "In our tests HSE06 closed several narrow gaps, of up to 0.3 eV, and an optical one of 0.75 eV. A zero can also be false where the real crystal has a lower symmetry."}, "notes": ["The remaining notes are on the crystal's structure and ground state.", "A real form can lie above another if it is made at high pressure or temperature. DFT can also misrank two forms, as r²SCAN puts rutile above anatase, and hcp Co above bcc."], "values": {"band_gap_eV": 0.0, "band_gap_with_spin_orbit_eV": 0.0}, "structure": {"cell": {"a": 9.658, "b": 7.893, "c": 6.041}, "sites": [["Na", "8g", 0.1836, 0.3355, 0.25], ["Hg", "4a", 0, 0, 0], ["Pb", "4c", 0, 0.6816, 0.25]], "relaxed_in": "r²SCAN", "starting_structure": "a calculated one from the Materials Project"}, "ground_state": {"method": "r²SCAN", "program": "dft", "energy_above_hull_meV_per_atom": 24, "band_gap_eV": 0.0, "band_gap_with_spin_orbit_eV": 0.0, "magnetic_order": "none"}, "notes_on_the_results": {"notes": ["The valence and conduction bands overlap, by at least 0.41 eV.", "When HSE06 is made self-consistent with spin–orbit coupling, any gap is still under 0.05 eV.", "The remaining notes are on the crystal's structure and ground state.", "Another structure of this formula, one built by analogy with a form of Na₂CdPb, in space group F-43m, lies 7 meV per atom below the crystal."]}, "run_times": {"this_property": ["HSE06 single point with band energies (8 atoms, 105 k-points, bands at 15 k-points): 3.5 min on 16 vCPUs (AMD EPYC).", "HSE06+SOC single point with band energies (8 atoms, 105 k-points, bands at 2 k-points): 6.8 min on 32 vCPUs (AMD EPYC).", "Together these used 4.6 vCPU-hours."]}}